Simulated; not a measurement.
{"fragment": "N2", "formula": "N2", "covered_by": "CH2CHCHCH2*, 2 in the cell, or 2.0 a nm²", "face": "Ru(0001)", "about": "Part of a network of reactions for the thermal atomic layer deposition of Ru on itself. The slab was cut from the crystal at rev-vdW-DF2's lattice (a = 2.711, c = 4.276 Å), and is 6.4 Å thick, with its lowest 50% of atoms held. In rev-vdW-DF2's tests of this slab with Cl, CO and an adatom, a finer k-mesh than the energies' moved an energy of adsorption by up to 0.01 eV (0.5%), a wider cell (where the site was the same) by 0.01 eV (0.6%), and more held layers by 0.07 eV (3.3%), where the percentages are of those energies' mean size.", "method": "Plane-wave PAW DFT in our DFT code. rev-vdW-DF2 made the structures and vibrations, from starts that learned potentials proposed, and r²SCAN+rVV10, optB88-vdW and RPBE are single points on those structures. optB88-vdW is close kin to rev-vdW-DF2, so their agreement shows little. RPBE has no dispersion, so it binds large fragments too weakly, to the slab and to each other. A star marks what is adsorbed. Energies are electronic, with no zero-point energy unless they say so. PET-MAD ran with D3 dispersion. The slab is Ru64, with its lowest 32 atoms held, in a cell of 1.02 nm² by 22.5 Å, with a dipole correction. Its k-mesh is 2×2 shifted for structures and 3×3 shifted for energies, which are extrapolated from a Gaussian smearing of 0.2 eV. Each energy had a search for lower electronic states. rev-vdW-DF2's also tested for a magnet, and the other methods have spin only where it found one. In a bond or a structure the slab's atoms are marked (s) and the layer's (l), and z is from the slab's highest atom under the layer alone. Atoms count as bonded within 1.22 times the sum of their covalent radii plus 0.1 Å, and hollows of different stacking aren't told apart. Wavenumbers are with the slab held still, so by the reduced mass the stretch of a bond to one of its atoms is too low, by up to about half where that atom is much the lighter. The layer is held still too, so the stretch of a heavy atom's bond to one of its light atoms can be several times too low. The layer's copies are spectators, and whatever the equation names is added to them. Every structure has that same count, which stay whole on the slab but are arranged anew, and its energy is taken against the layer alone, as its own search arranged it, which needn't be the lowest way. What is added can squeeze the spectators into the rest of a small cell, which can cost more than on a wide face at this coverage. Only a metal atom that is added, bare or in a complex, may bond to spectators, and not if one of its ligands is their like. Any other bond to one counts as another species, and so as another step. Whether such a layer would form, or last at a process's temperature, isn't tested here.", "the_layer_alone_in_rev-vdW-DF2": {"copies_by_their_bonds": {"C to 1 Ru (×2); C to 2 Ru; C to 3 Ru": 2}}, "known_errors": ["Against 9 binding energies of H, O and small molecules on Ru, Rh and Ir, derived from measurements, the mean absolute error was 0.33 eV (29% of the mean size) in rev-vdW-DF2, 0.49 (43%) in r²SCAN+rVV10, 0.33 (29%) in optB88-vdW and 0.29 (25%) in RPBE. In rev-vdW-DF2, all of them were too strong. RPBE's error is mostly that of NH₃ and two alkanes, which it binds too weakly or not at all. In rev-vdW-DF2, 7 differences between them of over 0.2 eV (0.61 on average) were 25% off, and 100% had the right sign. So rev-vdW-DF2 missed our pass mark (0.2 eV and 25%, with differences under 50% off and 85% right in sign). Trends between faces are barely tested. No measured case had a halogen, a precursor or a large ligand, or was on Mo or a compound.", "That check is of clean faces. Among spectators only two values were checked, water's binding among O on Ru and CO's barrier to burning among O on Rh (with 0.44 of a layer, against the measured 0.5), and the mean absolute error was 0.18 eV (20% of the mean size) in rev-vdW-DF2, 0.33 (37%) in r²SCAN+rVV10, 0.18 (21%) in optB88-vdW and 0.27 (30%) in RPBE. These are too few for a pass.", "A lower arrangement may exist. A fragment that is no step's reactant has seldom had such a start.", "Of 161 random states and tops on covered faces, a search twice as long from another seed found one lower by over 0.1 eV for 29 (18%), by 1.12 eV at most, and only a higher one for 25. It found one for 1 of the 2 that had none.", "In 14 random cases with no spin in the narrower cells, VASP's r²SCAN+rVV10 gave the saddles' heights over their two ends within 0.008 eV of this program's on average (1.0% of their mean size), and 0.04 eV at worst."], "search": "The learned potential PET-MAD relaxed 72 starts, and then 32 changes to the lowest. Another learned potential relaxed the lowest again. DFT relaxed 5 of the proposed structures.", "reaction": "N2(g) → N2*", "its_energy_eV": {"covered": {"rev-vdW-DF2": -0.83, "r²SCAN+rVV10": -0.9, "optB88-vdW": -0.91, "RPBE": -0.34, "range": "0.57 eV, 77% of their mean size (0.08 eV without RPBE)", "signs": "agree"}, "clean": {"rev-vdW-DF2": -0.74, "r²SCAN+rVV10": -0.84, "optB88-vdW": -0.73, "RPBE": -0.31}}, "rise_from_the_clean_face_eV": {"rev-vdW-DF2": -0.09, "r²SCAN+rVV10": -0.06, "optB88-vdW": -0.17, "RPBE": -0.03, "range": "0.14 eV, of values near zero (0.11 eV without RPBE)", "signs": "too near zero to tell"}, "in_rev-vdW-DF2": {"bonded": "N to 1 Ru", "bonded_on_the_clean_face": "N to 1 Ru", "bonds_to_the_slab_Å": {"N1–Ru(s)": [1.94]}, "own_bonds_Å": {"N1–N2": 1.13}, "bader_charge_e": -0.34, "bader_charges_e": {"N1": -0.3, "N2": -0.04}, "work_function_eV": {"the_layer_alone": 3.98, "with_it": 4.24}, "wavenumbers_cm-1": "82 96 364 376 379 2055", "to_the_nearest_spectators_Å": ["N2–H(l) 2.60", "N1–C(l) 3.30"], "structure_Å": "N1 0.00 0.00 2.00; N2 -0.02 -0.03 3.13; Ru(s) 0.06 0.00 0.07; H(l) 2.48 -0.56 2.66; C(l) 0.24 -3.28 1.78"}, "run_times": ["a search for a fragment's layers with the learned potential PET-MAD (124 atoms): 1,649 s on 16 vCPUs (AMD EPYC).", "anneals by molecular dynamics, and relaxations with a learned potential, and not DFT (84 atoms): 85 s on one shared H100.", "relaxations with a learned potential, and not DFT, 2 runs (84 to 86 atoms): 1 to 4 s each on one shared H100.", "rev-vdW-DF2 relaxation of a slab in our DFT code, 9 runs (84 to 86 atoms): 66 to 193 s each on 16 vCPUs (AMD EPYC, Intel Xeon).", "rev-vdW-DF2 single point on a slab in our DFT code, with a search for lower electronic states, 4 runs (84 to 86 atoms): 41 to 842 s each on 16 vCPUs (AMD EPYC, Intel Xeon).", "a search for a fragment's poses with the learned potential PET-MAD (66 atoms): 91 s on 16 vCPUs (AMD EPYC).", "a search for a fragment's poses among spectators with the learned potential PET-MAD (86 atoms): 224 s on 16 vCPUs (Intel Xeon).", "r²SCAN+rVV10 single point on a slab in our DFT code, with a search for lower electronic states, 2 runs (84 to 86 atoms): 215 to 284 s each on 16 vCPUs (Intel Xeon).", "optB88-vdW single point on a slab in our DFT code, with a search for lower electronic states, 2 runs (84 to 86 atoms): 49 to 76 s each on 16 vCPUs (AMD EPYC).", "RPBE single point on a slab in our DFT code, with a search for lower electronic states, 2 runs (84 to 86 atoms): 71 to 133 s each on 16 vCPUs (Intel Xeon).", "rev-vdW-DF2 force constants of an adsorbate by finite differences in our DFT code (86 atoms): 140 s on 16 vCPUs (AMD EPYC)."]}